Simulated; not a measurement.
{"formula": "VTeF2", "space_group": "P2/c", "property": "band gap", "method": {"name": "HSE06, without phonons or spin–orbit coupling", "program": "dft", "known_error": "In our tests HSE06 left no gap in two magnets that are measured to have one of about 1 eV or more."}, "notes": ["The calculation keeps the crystal's symmetry, so it could miss a gap that needs orbitals or charges to order, or atoms to pair.", "The remaining notes are on the crystal's structure and ground state.", "r²SCAN+U+rVV10 can choose the wrong magnetic order, or give one to a crystal that really has none.", "With a U, an order of the d orbitals can distort a crystal far more than it really does."], "caution": "The crystal's structure or ground state is in some doubt; see the notes after the results.", "values": {"band_gap_eV": 0.0, "sizes_of_the_largest_moments_within_atomic_spheres_μB": {"V": 2.26}}, "structure": {"cell": {"a": 8.211, "b": 3.097, "c": 5.831, "beta": 95.02}, "sites": [["V", "2e", 0, 0.2456, 0.25], ["Te", "2f", 0.5, 0.0088, 0.25], ["F", "4g", 0.1151, 0.2557, 0.9398]], "relaxed_in": "r²SCAN+U+rVV10 (U = 1 eV on V)", "starting_structure": "a calculated one from the Alexandria database"}, "ground_state": {"method": "r²SCAN+U+rVV10", "program": "dft", "energy_above_hull_meV_per_atom": 147, "band_gap_eV": 0.0, "band_gap_with_spin_orbit_eV": 0.0, "magnetic_order": "antiferromagnetic"}, "notes_on_the_results": {"notes": ["The remaining notes are on the crystal's structure and ground state.", "The crystal's relaxation began in space group R-3m with 4 atoms in the primitive cell, and didn't keep that symmetry.", "The crystal comes out as a metal with its U, which suits insulators: a U favours moments, and an order of charges or orbitals that would open a gap can be missed."]}, "run_times": {"this_property": ["HSE06 single point with band energies (16 atoms, 60 k-points, bands at 10 k-points, spin-polarised): 17 min on 16 vCPUs (AMD EPYC).", "HSE06 single point with band energies (16 atoms, 60 k-points, bands at 10 k-points, spin-polarised): 12 min on 32 vCPUs (AMD EPYC).", "PBEsol+U single point, 2 runs (16 atoms, 12 k-points, spin-polarised): 9 to 10 s each on 4 vCPUs (AMD EPYC).", "PBEsol+U search for the lowest filling of the orbitals (16 atoms, 12 k-points, spin-polarised, light settings): 10 s on 4 vCPUs (AMD EPYC).", "Together these used 11 vCPU-hours."]}}